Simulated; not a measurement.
{"formula": "Sc5Te", "space_group": "P4/mmm", "property": "orbital make-up of the electronic states", "method": {"name": "r²SCAN, with Löwdin's projections of the states", "program": "our DFT code", "known_error": "In our tests on 61 crystals, our DFT code and VASP agreed within 0.05 eV on a centre and 1 point on a share nine times in ten, but another choice of orbitals often changes a share by 10 to 60% of itself, and typically moves a centre by 0.1 eV, or by 0.3 for an early metal's d and 0.7 for a metal's p."}, "notes": ["Our DFT code projects the states on free atoms' orbitals, made orthogonal by Löwdin's method, and our own script averages over energy, so counts and shares are approximate.", "A shell's centre is the mean energy of the middle 80% of its filled states, over all its element's atoms, and its marks are the means around their 10% and 90% points. Its count includes its share of the bonds, so a formally empty shell has one too.", "Energies are from the Fermi level, and states are counted down to −17 eV. A shell may have gaps between its marks, so its centre is a mean and needn't be a level. Weight in a distant band can pull a mark far out, and the centre too.", "Densities of states are of both spins, and are converged to about 5%, except beside narrow peaks and in dips. Those at the Fermi level are averaged over about 0.1 eV, so beside a steep edge they take in its tail.", "The rest of the states lies in shells that aren't named, such as most elements' outer s, or in no orbital, as between the atoms. Most metals' empty p shells aren't projected on, so their neighbours' counts and shares take in part of that weight.", "The d shell of Sc is wide enough to take in part of the neighbours' states, so its weight in the filled states and at the Fermi level can be too high.", "These states are calculated without spin–orbit coupling, which would split Te 5p."], "caution": "The crystal's structure or ground state is in some doubt; see the notes after the results.", "structure": {"cell": {"a": 3.795, "c": 10.02}, "sites": [["Sc", "1a", 0, 0, 0], ["Sc", "2g", 0, 0, 0.3441], ["Sc", "2h", 0.5, 0.5, 0.1678], ["Te", "1d", 0.5, 0.5, 0.5]], "relaxed_in": "r²SCAN", "starting_structure": "a calculated one from the Alexandria database"}, "values": {"filled_shells": {"Sc 3d": {"electrons_per_atom": 1.9, "centre_eV": -0.97, "lower_mark_eV": -3.3, "upper_mark_eV": -0.2}, "Te 5s": {"electrons_per_atom": 1.7, "centre_eV": -12.64, "lower_mark_eV": -13.2, "upper_mark_eV": -10.6}, "Te 5p": {"electrons_per_atom": 4.6, "centre_eV": -4.41, "lower_mark_eV": -5.9, "upper_mark_eV": -2.3}}, "states_at_the_fermi_level_per_eV_per_atom": 0.92, "mean_states_per_eV_per_atom_in_ranges_from_the_fermi_level": {"−1.5 to 0 eV": 1.01, "−0.3 to 0 eV": 1.09, "0 to 0.3 eV": 1.11, "0 to 1.5 eV": 1.34}, "shares_at_the_fermi_level_percent": {"Sc 3d": 87, "Te 5p": 1, "the rest": 12}, "states_at_the_fermi_level_per_eV_per_atom_of_its_element": {"Sc 3d": 0.95, "Te 5s": 0.006, "Te 5p": 0.045}}, "ground_state": {"method": "r²SCAN", "program": "our DFT code", "energy_above_hull_meV_per_atom": 87, "magnetic_order": "ferrimagnetic", "kind_of_order_is_decided_in_this_method": false}, "notes_on_the_results": {"notes": ["Within 1.5 eV of the Fermi level the density of states, per eV and atom and averaged over about 0.1 eV, is highest (1.59) at +0.60 eV. Within 1.5 eV of the Fermi level it is lowest (0.54) at the lower end of that range.", "The remaining notes are on the crystal's structure and ground state.", "The magnetic order is undecided, since the lowest states are too close to rank with confidence. DFT often gives a metal weak moments that the real one lacks, so this one's may not be real.", "In its magnetic order, a distortion strains the crystal by up to 0.3% and shifts atoms by up to 0.07 Å, which is averaged out in the structure that is given."]}, "run_times": {"this_property": ["Our DFT code, r²SCAN single point with density of states (12 atoms, 225 k-points, 1,377-point k-mesh for the density of states, spin-polarised): 91 s on 16 vCPUs (AMD EPYC)."]}}